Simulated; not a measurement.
{"material": "amorphous Sn₆₁Ga₂₂Zn₁₇ oxide", "family": "amorphous oxide semiconductors", "design": {"base": "Sn", "second": "Ga", "second_percent": 22, "third": "Zn", "third_percent": 17, "fourth": null, "fourth_percent": 0}, "nominal_atomic_percent": {"Ga": 8.09, "O": 63.24, "Sn": 22.43, "Zn": 6.25}, "method": "One cell of this glass, which learned potentials quenched from the melt and DFT then relaxed. One cell's values scatter about the glass's. Springs kept the hot anions from pairing. So fast a quench leaves more disorder than a real glass has, and the composition may really crystallise or unmix. VASP then calculated the cells in r²SCAN+rVV10 at one k-point, without spin. A cell counts as relaxed if no force is over 0.15 eV/Å. A learned potential proposes how the ions follow a strain or a field, and directions in which it slides are pinned. That can leave one cell's modulus a fifth too high. The moduli are Voigt's averages, an upper bound. Neighbours are counted within 1.32 times the cation's usual distance to its three nearest anions, and their means are over the cations. The mean bond length averages each kind of bond's median. The formation energy is from the elements' crystals and molecules, whose runs had their own cutoff and k-meshes, with no correction. The electrons' responses are plain r²SCAN's. The spectrum is of independent electrons on a finer mesh, with the empty bands raised by HSE06's shift. Tauc's line is fitted where α is 30,000 to 200,000 per cm, and no gap is given where it ends well below the cells' lowest transitions. The index is at 633 nm, from ε∞ in a finite field, with that spectrum's dispersion.", "check_against_measurements": {"summary": "Against measurements on dense films and bulk glasses of oxides and oxynitrides, this method's mean error, and its root-mean-square error in a change, were: density 1% low and 5% (45 cases); Young's modulus 18% low and 21% (29 cases); index 1% high and 3% (34 cases); dielectric constant κ 3% low and 37% (76 cases); Tauc gap 13% low and 23% (31 cases, and 1 with no value). Over amorphous materials of all sorts, they were 1% high and 2% for 50 bond lengths, and 1% high and 13% for 53 coordination numbers. No formation energy or thermal conductivity was compared.", "properties": {"density": {"bar": "met", "least_change_taken_as_resolved": "12%"}, "Young's modulus": {"bar": "missed, with an error in a change of 21% (23% among films), against a bar of 11% and 64% for predicting no change", "least_change_taken_as_resolved": "26%"}, "refractive index": {"bar": "missed, with an error in a change of 4.1% among films, against a bar of 3.5% and 19% for predicting no change", "least_change_taken_as_resolved": "7%"}, "dielectric constant κ": {"bar": "missed, with an error in a change of 37% (45% among films), against a bar of 15% and 90% for predicting no change", "least_change_taken_as_resolved": "57%"}, "mean bond length": {"bar": "missed, with an error in a change of 2.7% among films, against a bar of 2% and 22% for predicting no change", "least_change_taken_as_resolved": "4%"}, "mean coordination number": {"bar": "missed, with an error in a change of 13% (15% among films), against a bar of 10% and 69% for predicting no change", "least_change_taken_as_resolved": "17%"}}}, "atoms_in_the_cell": {"Ga": 8, "O": 64, "Sn": 23, "Zn": 6}, "density_g_per_cm3": 6.152, "youngs_modulus_gpa": 125.034, "mean_coordination": 5.405, "mean_bond_length_angstrom": 2.03, "formation_energy_ev_per_atom": -1.76, "bulk_modulus_gpa": 111.016, "shear_modulus_gpa": 47.64, "failures": [], "structure_from_the_learned_potential": {"cubic_cell_side_angstrom": 10.85, "positions_angstrom": {"Ga": [[8.142, 5.755, 7.002], [9.277, 3.354, 2.629], [2.518, 1.409, 10.109], [5.85, 4.705, 0.903], [3.35, 5.919, 2.82], [10.049, 3.797, 7.89], [6.469, 10.762, 6.309], [5.296, 10.281, 0.263]], "O": [[0.569, 5.183, 10.284], [2.68, 1.711, 3.228], [0.809, 4.248, 7.149], [1.132, 8.379, 1.173], [0.651, 1.805, 9.651], [6.758, 2.274, 8.643], [8.715, 0.322, 9.406], [0.148, 7.229, 6.974], [9.674, 7.162, 10.704], [9.314, 3.412, 9.634], [7.566, 9.276, 6.472], [8.473, 1.894, 3.525], [6.057, 4.64, 5.5], [5.196, 1.543, 6.363], [2.933, 2.992, 5.398], [10.687, 10.17, 6.949], [6.632, 8.994, 10.213], [4.503, 4.559, 10.5], [5.398, 10.075, 2.221], [6.666, 6.511, 7.801], [10.343, 3.716, 4.437], [2.412, 6.104, 1.191], [8.704, 6.737, 5.564], [10.135, 1.99, 7.237], [6.973, 0.566, 0.71], [1.633, 7.597, 9.247], [5.055, 5.048, 2.558], [3.78, 9.094, 0.293], [0.36, 1.133, 4.644], [2.763, 0.373, 6.036], [5.015, 4.078, 7.672], [7.695, 1.338, 6.057], [5.068, 10.137, 5.073], [8.83, 8.291, 8.476], [8.388, 3.902, 6.639], [9.188, 2.34, 1.008], [10.798, 9.771, 9.836], [3.158, 5.699, 6.099], [3.9, 7.648, 3.173], [2.293, 8.741, 6.197], [5.716, 7.129, 5.096], [10.148, 7.128, 2.897], [6.785, 7.37, 2.771], [1.925, 0.221, 0.622], [10.284, 9.111, 4.756], [10.168, 4.708, 1.545], [7.613, 9.871, 3.731], [9.339, 5.543, 8.369], [2.86, 5.422, 8.514], [4.431, 1.068, 10.418], [0.441, 2.52, 2.281], [7.091, 5.864, 0.32], [5.521, 10.165, 7.85], [1.964, 9.964, 3.465], [3.186, 2.529, 8.662], [1.924, 5.103, 3.575], [2.155, 3.149, 0.266], [10.175, 10.628, 2.165], [2.437, 10.511, 8.796], [8.143, 4.745, 3.316], [6.438, 3.112, 0.234], [4.107, 7.77, 7.66], [8.341, 8.961, 1.273], [5.604, 1.832, 3.566]], "Sn": [[6.527, 5.69, 3.856], [9.426, 8.516, 6.502], [3.669, 9.834, 7.274], [8.866, 9.239, 10.26], [0.246, 6.535, 1.188], [0.069, 3.241, 0.239], [7.934, 1.948, 10.359], [9.381, 9.033, 2.958], [6.939, 0.659, 2.725], [1.086, 0.586, 2.395], [5.619, 8.71, 3.742], [2.751, 3.861, 7.184], [4.052, 1.287, 4.697], [9.468, 1.963, 5.32], [2.124, 7.043, 7.334], [6.541, 2.981, 6.665], [1.141, 10.162, 5.312], [5.028, 2.818, 9.508], [10.569, 0.482, 8.539], [2.57, 5.001, 10.404], [1.895, 9.261, 10.345], [5.03, 6.108, 6.755], [1.488, 3.239, 3.957]], "Zn": [[6.911, 7.673, 0.853], [6.663, 8.514, 8.223], [9.712, 5.725, 4.195], [8.641, 5.413, 10.201], [2.864, 8.816, 2.104], [10.571, 7.014, 8.932]]}}, "structure_relaxed_by_dft": {"cubic_cell_side_angstrom": 10.829, "positions_angstrom": {"Ga": [[8.13, 5.738, 6.98], [9.244, 3.348, 2.613], [2.522, 1.407, 10.09], [5.834, 4.697, 0.913], [3.326, 5.909, 2.84], [10.035, 3.784, 7.879], [6.458, 10.739, 6.31], [5.29, 10.261, 0.254]], "O": [[0.564, 5.165, 10.242], [2.684, 1.717, 3.205], [0.816, 4.201, 7.101], [1.135, 8.365, 1.176], [0.647, 1.804, 9.637], [6.743, 2.265, 8.616], [8.695, 0.311, 9.375], [0.147, 7.183, 6.927], [9.66, 7.149, 10.684], [9.289, 3.397, 9.619], [7.544, 9.242, 6.452], [8.454, 1.884, 3.523], [6.053, 4.626, 5.489], [5.171, 1.552, 6.348], [2.948, 3.005, 5.368], [10.673, 10.136, 6.945], [6.612, 8.976, 10.188], [4.491, 4.56, 10.476], [5.373, 10.051, 2.225], [6.657, 6.493, 7.8], [10.317, 3.717, 4.44], [2.4, 6.085, 1.195], [8.673, 6.723, 5.531], [10.117, 1.972, 7.228], [6.961, 0.557, 0.703], [1.629, 7.585, 9.211], [5.035, 5.037, 2.574], [3.78, 9.065, 0.279], [0.356, 1.151, 4.646], [2.745, 0.395, 6.031], [5.009, 4.078, 7.661], [7.681, 1.327, 6.048], [5.039, 10.116, 5.082], [8.826, 8.264, 8.454], [8.382, 3.88, 6.608], [9.171, 2.308, 1.003], [10.779, 9.759, 9.839], [3.162, 5.696, 6.066], [3.889, 7.636, 3.191], [2.286, 8.735, 6.176], [5.714, 7.122, 5.105], [10.133, 7.111, 2.902], [6.777, 7.361, 2.772], [1.93, 0.213, 0.618], [10.258, 9.108, 4.746], [10.136, 4.703, 1.521], [7.592, 9.85, 3.737], [9.325, 5.525, 8.349], [2.842, 5.416, 8.483], [4.432, 1.072, 10.4], [0.437, 2.523, 2.273], [7.076, 5.855, 0.323], [5.503, 10.165, 7.861], [1.965, 9.951, 3.465], [3.184, 2.52, 8.637], [1.876, 5.098, 3.573], [2.156, 3.146, 0.266], [10.156, 10.609, 2.169], [2.42, 10.501, 8.778], [8.13, 4.74, 3.303], [6.433, 3.104, 0.238], [4.103, 7.767, 7.643], [8.322, 8.946, 1.27], [5.603, 1.831, 3.562]], "Sn": [[6.524, 5.685, 3.857], [9.409, 8.491, 6.488], [3.658, 9.832, 7.259], [8.854, 9.208, 10.237], [0.245, 6.529, 1.191], [0.069, 3.231, 0.238], [7.917, 1.934, 10.326], [9.357, 9.011, 2.954], [6.93, 0.654, 2.714], [1.09, 0.588, 2.382], [5.612, 8.695, 3.753], [2.762, 3.851, 7.16], [4.041, 1.286, 4.678], [9.442, 1.983, 5.316], [2.12, 7.035, 7.296], [6.527, 2.971, 6.646], [1.132, 10.154, 5.301], [5.021, 2.823, 9.49], [10.554, 0.471, 8.528], [2.561, 4.997, 10.378], [1.893, 9.235, 10.324], [5.022, 6.103, 6.752], [1.473, 3.224, 3.958]], "Zn": [[6.879, 7.664, 0.851], [6.639, 8.493, 8.208], [9.726, 5.706, 4.201], [8.634, 5.39, 10.201], [2.878, 8.816, 2.101], [10.559, 6.976, 8.907]]}}, "run_times": ["melt and quench on the learned potential PET-MAD-S 1.6 (with VASP's single points, to correct its pressure), 6 runs (98 to 101 atoms): 2,668 to 8,772 s each on 16 vCPUs (AMD EPYC, Intel Xeon).", "r²SCAN+rVV10 relaxation in VASP, 6 runs (98 to 101 atoms): 786 to 1,134 s each on 16 vCPUs (AMD EPYC).", "r²SCAN response to a field in VASP, 4 runs (98 atoms): 1,281 to 3,236 s each on 16 vCPUs (AMD EPYC, Intel Xeon).", "r²SCAN+rVV10 force constants in VASP, 4 runs (98 atoms): 1,473 to 2,162 s each on 16 vCPUs (AMD EPYC).", "r²SCAN+rVV10 elastic constants in VASP, 6 runs (98 to 101 atoms): 1,868 to 4,742 s each on 16 vCPUs (AMD EPYC, Intel Xeon).", "HSE06 levels in VASP, 4 runs (98 atoms): 266 to 348 s each on 16 vCPUs (AMD EPYC).", "r²SCAN optical spectrum in VASP, 4 runs (98 atoms): 1,240 to 2,497 s each on 16 vCPUs (AMD EPYC, Intel Xeon)."]}